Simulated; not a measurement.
{"formula": "SrCr2(SeO3)4", "space_group": "P2/m", "property": "band gap and magnetic moments under pressure", "method": {"name": "r²SCAN+U (U = 1 eV on Cr), from cells of slightly less and more volume with the shape and atoms relaxed, at 0 K", "program": "dft", "known_error": "In our tests of r²SCAN on nine mostly stiff crystals without moments, the gap's dE/d ln V was on average 1.0 eV from the measured one and its dE/dP 7 meV per GPa, though a soft crystal's error per GPa can be many times that, and those tests say nothing of a magnet's slopes."}, "notes": ["The remaining notes are on the crystal's structure and ground state.", "In our tests on oxides, the gap in r²SCAN with a U missed measured ones by 0.5 eV on average, and was about as often too wide as too narrow.", "r²SCAN+U can choose the wrong magnetic order, or give one to a crystal that really has none."], "caution": "Some of these results are doubtful; see the notes after them.", "structure": {"cell": {"a": 7.035, "b": 5.348, "c": 7.095, "beta": 91.46}, "sites": [["Sr", "1a", 0, 0, 0], ["Cr", "1c", 0, 0, 0.5], ["Cr", "1e", 0.5, 0.5, 0], ["Se", "2m", 0.4139, 0, 0.7778], ["Se", "2n", 0.2095, 0.5, 0.3951], ["O", "2m", 0.2705, 0, 0.5836], ["O", "2n", 0.4002, 0.5, 0.2577], ["O", "4o", 0.0726, 0.2555, 0.3087], ["O", "4o", 0.3184, 0.236, 0.912]], "relaxed_in": "r²SCAN+U (U = 1 eV on Cr)", "starting_structure": "a guess, made by putting other elements into another crystal's structure, and relaxing or resizing it with learned potentials"}, "values": {"gap_slope_with_pressure_meV_per_GPa": 12.0, "gap_slope_with_log_volume_eV": -0.68, "least_direct_gap_slope_with_log_volume_eV": -1.19, "log_moment_slope_with_log_volume": 0.06, "hydrostatic_bulk_modulus_GPa": 56.9}, "ground_state": {"method": "r²SCAN+U", "program": "dft", "energy_above_hull_meV_per_atom": 0, "band_gap_eV": 3.26, "magnetic_order": "antiferromagnetic"}, "notes_on_the_results": {"notes": ["With 2% less and more volume (steps of 0.02 in ln V), and the shape and atoms relaxed, in the same magnetic order, the pressure changes by +1.19 and −1.09 GPa, which is a bulk modulus of 56.9 GPa. Each 1% of volume changes a by 0.45%, b by 0.14% and c by 0.41%, and the angles too.", "The r²SCAN+U gap changes by +12 meV when squeezed and by −16 meV when stretched, so dE/d ln V is −0.68 eV and dE/dP is 12.0 meV per GPa.", "The least direct gap changes by +23 meV when squeezed and by −25 meV when stretched, so its dE/d ln V is −1.19 eV and its dE/dP is 21.0 meV per GPa.", "The integral of the spin density's size, which is 0.33 μB per atom, changes by −0.13% when squeezed and by +0.13% when stretched, so d ln m/d ln V is 0.06.", "A slope of under 1 eV in the volume is within the method's error, so even its sign is unsure.", "The remaining notes are on the crystal's structure and ground state.", "In rougher runs, whose k-points may differ, another magnetic order lies only 1.8 meV per Cr above the one that is given, and has a gap in r²SCAN+U that is about 0.4 eV narrower."]}, "run_times": {"this_property": ["r²SCAN+U relaxation in a fixed cell, 7 runs (38 atoms, 72 k-points, spin-polarised): from 82 s (3 steps) to 2.6 min (6 steps) on 16 vCPUs (AMD EPYC), summing to 14 min.", "r²SCAN+U single point with band energies, 3 runs (38 atoms, 72 k-points, spin-polarised): from 67 s (bands at 15 k-points) to 92 s (bands at 36 k-points) on 16 vCPUs (AMD EPYC), summing to 3.8 min.", "Together these used 4.6 vCPU-hours."]}}